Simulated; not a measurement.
{"formula": "V2Pd8Au", "space_group": "C2/m", "property": "altermagnetism and spin splitting", "method": {"name": "r²SCAN", "program": "dft", "known_error": "Its classing of a given order agreed with a second analysis for all 137 antiferromagnets in our tests, so it is as sure as the calculated order and structure."}, "notes": ["The values leave out spin–orbit coupling.", "The remaining notes are on the crystal's structure and ground state.", "r²SCAN can give a metal moments that are too large, or that the real one lacks, and can choose the wrong order."], "caution": "The crystal's structure or ground state is in some doubt; see the notes after the results.", "structure": {"cell": {"a": 13.977, "b": 3.933, "c": 6.199, "beta": 105.75}, "sites": [["V", "4i", 0.2746, 0, 0.3545], ["Pd", "4i", 0.0992, 0, 0.4623], ["Pd", "4i", 0.1832, 0, 0.914], ["Pd", "4i", 0.3545, 0, 0.7958], ["Pd", "4i", 0.4514, 0, 0.2756], ["Au", "2a", 0, 0, 0]], "relaxed_in": "r²SCAN", "starting_structure": "a calculated one from the Alexandria database"}, "values": {"is_altermagnet": false, "largest_spin_moment_within_a_sphere_μB": 1.52}, "ground_state": {"method": "r²SCAN", "program": "dft", "energy_above_hull_meV_per_atom": 16, "magnetic_order": "antiferromagnetic", "kind_of_order_is_decided_in_this_method": false}, "notes_on_the_results": {"notes": ["In the calculated order, spins are parallel out to 3.93 Å, and opposed in all of the V–V pairs at 4.69 Å and in none at 6.07 Å. The real crystal's pattern can be another.", "It isn't an altermagnet, since a translation takes one spin's atoms to the other's, which makes the two spins' bands the same at every k-point. None of the orders that were searched is one.", "The remaining notes are on the crystal's structure and ground state.", "The magnetic order is undecided, since the lowest states are too close to rank with confidence."]}}